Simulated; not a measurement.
{"formula": "C24H22Cl2N4O6", "space_group": "P-1", "property": "spin–orbit splittings at the band edges", "method": {"name": "r²SCAN with spin–orbit coupling", "program": "dft", "known_error": "In our tests on 11 semiconductors with no atom heavier than tellurium, r²SCAN's split-off energies were typically 5% under the measured ones (in Carrier and Wei, arXiv:cond-mat/0403409), while its gaps are usually too narrow, and its spin splittings have had only one test against measurement (Sakano et al., arXiv:1205.3005)."}, "notes": ["The bands, and so the gap, were made self-consistent with spin–orbit coupling, with no atom moved.", "The crystal has an inversion, which with time reversal keeps every level twofold, so no band's spins are split.", "Coordinates of k are in the reciprocal axes of the conventional cell."], "caution": "The crystal's structure or ground state is in some doubt; see the notes after the results.", "structure": {"cell": {"a": 4.9, "b": 8.575, "c": 13.45, "alpha": 97.77, "beta": 92.02, "gamma": 101.84}, "sites": [["C", "2i", 0.0435, 0.4625, 0.2843], ["C", "2i", 0.0285, 0.3322, 0.5731], ["C", "2i", 0.0801, 0.3976, 0.6742], ["C", "2i", 0.1684, 0.5062, 0.8772], ["C", "2i", 0.1546, 0.2095, 0.5324], ["C", "2i", 0.2585, 0.3367, 0.7346], ["C", "2i", 0.3005, 0.0077, 0.0757], ["C", "2i", 0.3568, 0.7338, 0.6858], ["C", "2i", 0.3343, 0.1513, 0.5937], ["C", "2i", 0.3875, 0.2135, 0.6945], ["C", "2i", 0.3887, 0.8633, 0.0496], ["C", "2i", 0.3938, 0.1447, 0.03], ["H", "2i", 0.1107, 0.6211, 0.4739], ["H", "2i", 0.1091, 0.3534, 0.1357], ["H", "2i", 0.114, 0.1609, 0.4534], ["H", "2i", 0.2021, 0.5464, 0.9575], ["H", "2i", 0.2673, 0.487, 0.3048], ["H", "2i", 0.4009, 0.8573, 0.6698], ["H", "2i", 0.4373, 0.7348, 0.7629], ["H", "2i", 0.4388, 0.355, 0.8812], ["H", "2i", 0.4351, 0.0561, 0.5627], ["H", "2i", 0.4624, 0.6608, 0.6331], ["H", "2i", 0.4709, 0.8297, 0.2574], ["O", "2i", 0.0614, 0.6791, 0.6738], ["O", "2i", 0.3034, 0.7374, 0.0869], ["O", "2i", 0.3186, 0.2759, 0.0485], ["N", "2i", -0.0025, 0.5681, 0.8249], ["N", "2i", 0.3048, 0.3997, 0.8362], ["Cl", "2i", 0.0618, 0.0164, 0.1677]], "relaxed_in": "r²SCAN+rVV10", "starting_structure": "a measured one from the Crystallography Open Database"}, "values": {"r²SCAN_gap_without_the_coupling_eV": 1.64, "r²SCAN_gap_with_the_coupling_eV": 1.64, "valence_top_at": "zone-boundary point k = (0.5, 0, −0.5)", "conduction_bottom_at": "zone-boundary point k = (0, 0.5, 0)", "valence_spin_splitting_meV": 0, "valence_spin_splitting_coefficient_α_eV_Å": 0, "conduction_spin_splitting_meV": 0, "conduction_spin_splitting_coefficient_α_eV_Å": 0}, "ground_state": {"method": "r²SCAN+rVV10", "program": "dft", "energy_above_hull_meV_per_atom": 276, "magnetic_order": "none"}, "notes_on_the_results": {"notes": ["Without the coupling, neither edge is a threefold level that lies clear of the other bands, so no split-off energy is given.", "The remaining notes are on the crystal's structure and ground state.", "In our tests on crystals of molecules, so narrow a gap in r²SCAN+rVV10 was typically 25 to 40% narrower than HSE06's, which may itself be too narrow."]}, "run_times": {"this_property": ["r²SCAN single point, 2 runs (58 atoms): 4 s (20 k-points) and 24 s (96 k-points) on 16 vCPUs.", "r²SCAN single point with band energies, 2 runs (58 atoms, 20 k-points): 9 s (bands at 34 k-points) and 31 s (bands at 81 k-points) on 16 vCPUs.", "r²SCAN+SOC single point with band energies (58 atoms, 20 k-points, with a search for the band edges over many further k-points): 88 s on 16 vCPUs (AMD EPYC).", "Together these used 42 vCPU-minutes."]}}